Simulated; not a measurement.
{"formula": "K3Cd2SbO6", "space_group": "C2/m", "property": "point defect", "of": {"defect": "N on O's site", "site": ["O", "4i", 0.2735, 0, 0.6895]}, "method": {"name": "DD-RSH-CAM supercell at one k-point, with the atoms held where r²SCAN left them after a search in PBEsol, and corrected for its size", "program": "Our DFT code for the hybrid's energies, with VASP 6.6.1 for the search and the defect's orbitals, our DFT code for the band gap and the permittivities, and pydefect 0.10.1 for the correction", "known_error": "Four deep acceptors' levels were 0.4 to 1.2 eV deeper than measured. Those checks against measurement, and any on this hybrid's levels in the notes, took its energies from VASP, and weren't repeated with our DFT code's, which are used here."}, "notes": ["Each charge's spin was chosen at a k-point that splits degenerate levels, and in PBEsol unless another came close there, so a higher one may be the true one. Only the nearest neighbours are listed, so longer bonds may be left out.", "In our tests on nine oxides of Zn, Cd or main-group metals, DD-RSH-CAM's gap was always wider than the measured one, by 0.7 eV on average. So this gap may be too wide, and levels may lie nearer one edge or both than is given.", "The remaining notes are on the crystal's structure and ground state.", "The gap of an oxide of Zn, Cd, In or tetravalent Sn in r²SCAN is often half the real one."], "caution": "Some of these results are doubtful; see the notes after them.", "values": {"host_band_gap_eV": 4.9, "stable_charges": [1, 0, -1], "transition_levels": [{"charges": "+1/0", "above_valence_band_eV": null, "below_conduction_band_eV": null}, {"charges": "0/-1", "above_valence_band_eV": 3.29, "below_conduction_band_eV": 1.61}]}, "structure": {"cell": {"a": 5.797, "b": 10.029, "c": 6.353, "beta": 107.64}, "sites": [["K", "2a", 0, 0, 0], ["K", "4g", 0, 0.324, 0], ["Cd", "4h", 0, 0.1659, 0.5], ["Sb", "2d", 0, 0.5, 0.5], ["O", "4i", 0.2735, 0, 0.6895], ["O", "8j", 0.2084, 0.3542, 0.6859]], "relaxed_in": "r²SCAN", "starting_structure": "a calculated one from the Alexandria database"}, "ground_state": {"method": "r²SCAN", "program": "our DFT code", "energy_above_hull_meV_per_atom": 0, "magnetic_order": "none"}, "notes_on_the_results": {"notes": ["Charges from +1 to −1 were calculated, in a supercell of 60 atoms whose images lie 9.8 Å apart. There, at one mean-value k-point, away from Γ, VASP relaxed ten defect structures with PBEsol, and then, with r²SCAN, the best at each charge that the defect held. A relaxation stops, often at its first step in the second functional, once it is predicted to gain under 4 meV more in the first or 8 meV in the second, and that gain is counted. One that runs out of steps may have up to 50 meV left. The size correction (after Kumagai and Oba) uses a static permittivity of 7.8 to 11.8 by axis. Of two sites it is on the one that is lowest at a charge of −1, by 0.02 eV in PBEsol. Its other charges were started only there, and on another site its levels may differ.", "VASP then ran DD-RSH-CAM on three of the defect's structures and on the perfect cell, with the atoms held. Those are the states that were stable in r²SCAN or might become so, and the hybrid hasn't tested any other charge. The valence-band top is the perfect cell's highest level, moved by r²SCAN's step from its k-point to the true top, and the gap of 4.9 eV is DD-RSH-CAM's by our DFT code. These values leave out spin–orbit coupling, which hardly changes the ground state's gap. DD-RSH-CAM's share of exact exchange falls from 100% at short range to 28% at long range, which is the inverse of the crystal's electronic permittivity, and is half way between at 0.3 Å. Our DFT code then ran each of VASP's DD-RSH-CAM supercells again, with its own PAW files, starting from VASP's spins, and sought no other spin. The hybrid's energies and forces, the potentials for its size corrections and the perfect cell's levels are all our DFT code's. VASP's runs give only the shapes and heights of the defect's orbitals, which decide whether a state counts, and the atoms' shares of the spin.", "As the Fermi level rises through the gap, the defect's charge goes from +1 to 0, then −1. (0/−1) lies 3.29 eV above the valence-band top and 1.61 eV below the conduction-band bottom.", "At a charge of −1, it has 1 Sb at 2.04 Å, 2 Cd at 2.25 Å and 3 K at 2.70 to 2.80 Å, where O had 1 Sb at 2.03 Å, 2 Cd at 2.36 Å and 3 K at 2.68 to 2.88 Å. At a charge of 0, with one unpaired electron and 74% of the atoms' spin on one N, it has 1 Sb at 2.10 Å, 2 Cd at 2.32 Å and 3 K at 2.76 to 2.90 Å, where O had 1 Sb at 2.03 Å, 2 Cd at 2.36 Å and 3 K at 2.68 to 2.88 Å. At a charge of +1, with two unpaired electrons and 71% of the atoms' spin on one N, it has 1 Sb at 2.15 Å, 2 Cd at 2.36 Å and 3 K at 2.84 to 2.97 Å, where O had 1 Sb at 2.03 Å, 2 Cd at 2.36 Å and 3 K at 2.68 to 2.88 Å.", "At a charge of +1, DD-RSH-CAM leaves a force of 0.9 eV/Å, net of any in the perfect cell, on an atom, so that state might gain up to some tenths of an eV by relaxing.", "With two or more holes, this defect may have a lower structure than the search found, since the atoms around it can then bond or move in more ways than were tried. So the values that this is likeliest to change aren't given, and the others are for the structures that were found."]}, "run_times": {"this_property": ["Our DFT code, r²SCAN DFPT permittivity and Born charges with their ground state (12 atoms, 100 k-points, further k-points of its own for the field's response): 4 s on one H100 GPU.", "Our DFT code, RPA@r²SCAN dielectric matrix at one q-point with its ground state (12 atoms, 3 k-points, 734 empty bands, 150 eV screening cutoff): 14 s on 16 vCPUs (Intel Xeon).", "Our DFT code, DD-RSH-CAM single point (12 atoms, 63 k-points): 3.6 min on 16 vCPUs (Intel Xeon).", "Our DFT code, DD-RSH-CAM's screened stand-in single point with band energies (12 atoms, 63 k-points, bands at 4 k-points): 76 s on 16 vCPUs (Intel Xeon).", "Our DFT code, r²SCAN single point (12 atoms, 60 k-points): 20 s on 4 vCPUs (Intel Xeon Platinum 8259CL).", "Our DFT code, HSE06 single point with band energies (12 atoms, 63 k-points, bands at 4 k-points): 2.4 min on 16 vCPUs (Intel Xeon).", "Our DFT code, r²SCAN single point with band energies (12 atoms, 5×5×5 k-mesh, bands at 4 k-points): 20 s on 4 vCPUs (Intel Xeon).", "Our DFT code, r²SCAN DFPT Γ-point phonons, permittivity and Born charges with their ground state (12 atoms, 100 k-points, further k-points of its own for the field's response): 39 s on 16 vCPUs (Intel Xeon).", "pydefect, finite-size charge corrections, 14 runs: 1 to 3 s each on 4 vCPUs, summing to 26 s.", "Our DFT code, DD-RSH-CAM single point of a supercell, 4 runs (60 atoms, 1 k-point): from 2.5 min to 26 min (spin-polarised) on 4 vCPUs (Intel Xeon), summing to 45 min.", "Its runs, timed or not, include those on the perfect crystal, and the semilocal search for the defect's structures."]}}